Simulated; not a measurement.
{"formula": "Sr(N3)2", "space_group": "Fddd", "property": "relaxed structure and ground state", "method": {"name": "r²SCAN", "program": "dft", "in_general": "The crystal is relaxed with density functional theory in a plane-wave PAW code, using r²SCAN, a meta-GGA functional, with spin. DFT starts from a learned potential's guess (PET-MAD or PET-OMat) where that lies near the starting structure, and from the starting structure too where the guess goes far. A few collinear magnetic orders are tried wherever a moment survives, and the relaxation keeps the starting symmetry unless such an order lowers it. All this is at 0 K, for perfectly ordered crystals, without zero-point energy, spin–orbit coupling, a Hubbard U or long-range dispersion forces.", "caveats": ["r²SCAN makes azides too stable beside N₂. In our tests without dispersion, 11 metal azides all came out below their measured formation enthalpies (Gray and Waddington, 1956, Proc. R. Soc. Lond. A 235, 106), by 0.5 to 1.1 eV for each N₃ group. So an azide can seem stable though the real one would release energy by giving off N₂."]}, "notes": ["r²SCAN makes azides too stable beside N₂. In our tests without dispersion, 11 metal azides all came out below their measured formation enthalpies (Gray and Waddington, 1956, Proc. R. Soc. Lond. A 235, 106), by 0.5 to 1.1 eV for each N₃ group. So an azide can seem stable though the real one would release energy by giving off N₂."], "values": {"volume_Å3_per_atom": 14.91, "density_g_per_cm3": 2.73, "formation_energy_eV_per_atom": -0.23, "cohesive_energy_eV_per_atom": 4.59, "band_gap_eV": 4.12, "least_direct_gap_eV": 4.16, "magnetic_order": "none"}, "structure": {"origin_choice": 2, "cell": {"a": 6.108, "b": 11.575, "c": 11.811}, "sites": [["Sr", "8a", 0.125, 0.125, 0.125], ["N", "16g", 0.125, 0.125, 0.5002], ["N", "32h", 0.0201, 0.3089, 0.9985]], "relaxed_in": "r²SCAN", "starting_structure": "a measured one from the Crystallography Open Database", "before_relaxation": {"space_group": "Fddd", "origin_choice": 2, "cell": {"a": 6.12, "b": 11.546, "c": 11.826}, "sites": [["Sr", "8a", 0.125, 0.125, 0.125], ["N", "16g", 0.125, 0.125, 0.4996], ["N", "32h", 0.0222, 0.3099, 0.9991]]}}, "measured": ["Measured at an unlisted temperature: a = 6.120 Å, b = 11.546 Å and c = 11.826 Å (Reckeweg and Simon, Zeitschrift für Naturforschung B 58, 1097, 2003; COD 7222771). The relaxed volume is 0.1% smaller. In the measured cell, the relaxed fractional coordinates put every atom within 0.02 Å of its measured place."], "notes_on_the_results": {"notes": ["Relaxed Sr(N₃)₂: space group Fddd, 14 atoms in the primitive cell, 14.91 Å³ per atom, 2.73 g/cm³", "Neighbours: Sr has 8 N (4 at 2.68 and 4 at 2.72 Å) [SrN₈ square antiprism; 4 more N at 3.39 Å]. N1 has 2 N at 1.17 Å (179° apart). N2 has 1 N at 1.17 Å and 2 Sr at 2.68 and 2.72 Å.", "Formation energy: −0.230 eV per atom, from fcc Sr (space group Fm-3m, ferromagnetic in r²SCAN, unlike the real metal; the moments lower it by about 8 meV per atom) and N₂ molecules.", "Magnetism: no moments survive from a start with parallel spins.", "Band gap (r²SCAN): 4.12 eV, indirect, from the zone-boundary point k = (0.5, 0.5, 0.5) to Γ. The least direct gap is 4.16 eV, at Γ. Here k is in the reciprocal axes of the conventional cell."]}, "run_times": {"this_calculation": ["r²SCAN single point, 2 runs (14 atoms): 8 s (6×6×6 k-mesh) and 11 s (45 k-points, spin-polarised) on 4 vCPUs (AMD EPYC).", "r²SCAN relaxation (14 atoms, 45 k-points, 6 steps): 31 s on 4 vCPUs (AMD EPYC).", "r²SCAN single point with band energies, 2 runs (14 atoms, 45 k-points): 4 s (bands at 11 k-points) and 8 s (bands at 57 k-points) on 4 vCPUs (AMD EPYC).", "Together these used 4.1 vCPU-minutes."]}}